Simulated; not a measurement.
{"formula": "Cr4Al13Si4", "space_group": "F-43m", "property": "surface energy and work function", "of": {"face": "(1 0 0)", "terminations": ["Al, with 5 Al at 0.63 Å beneath it as cut", "2 Si, with 2 Cr at 0.33 Å beneath it as cut"]}, "method": {"name": "r²SCAN on a slab", "program": "dft"}, "notes": ["Those differ slightly, which adds to the error of any difference between the runs, and can by itself fail a check.", "The slab's two sides differ, so its energy and stress are their means, and any pair of numbers is in the order of the terminations.", "The slab is bare and stoichiometric. A learned potential (PET-OMat) chose its cut and starting positions, from which r²SCAN relaxed it, with its middle held.", "The remaining notes are on the crystal's structure and ground state.", "r²SCAN puts the magnetic metals Cr, Fe and Co too low in energy beside many of their compounds, so one that has been made can seem unstable, most of all where that element is among its competing phases.", "r²SCAN can give a metal moments that are too large, or that the real one lacks, and can choose the wrong order."], "caution": "Some of these results are doubtful; see the notes after them.", "values": {"mean_surface_energy_J_per_m2": null, "work_function_eV": null}, "structure": {"cell": {"a": 10.839}, "sites": [["Cr", "16e", 0.342, 0.342, 0.342], ["Al", "4a", 0, 0, 0], ["Al", "24f", 0.3095, 0, 0], ["Al", "24g", 0.5584, 0.25, 0.25], ["Si", "16e", 0.1275, 0.1275, 0.1275]], "relaxed_in": "r²SCAN", "starting_structure": "a calculated one from the Materials Project", "slab": {"atoms": 42, "thickness_A": 10.8, "surface_cell": {"a": 7.66, "b": 7.66, "gamma": 90.0}}}, "ground_state": {"method": "r²SCAN", "program": "dft", "energy_above_hull_meV_per_atom": 29, "magnetic_order": "ferromagnetic"}, "notes_on_the_results": {"notes": ["The slab, or the cell that it's set against, may not have kept the crystal's state of spins and orbitals. So its figures are unreliable, and none is given as a value.", "The cut breaks 20.4 Al–Al (2.86 to 2.94 Å), 13.6 Al–Si (2.39 to 2.78 Å) and 10.2 Cr–Al (2.45 to 2.74 Å) bonds per nm², for the two new faces together."], "on_the_method": {"known_error": "None applies, since it gives no value."}}, "run_times": {"this_property": ["The learned potential PET-OMat, first guess at the structure, which DFT may not use (21 atoms): 7 s on 4 vCPUs (Intel Xeon).", "The learned potential PET-OMat, screening and relaxations of candidate slabs, 4 runs: from 51 s (at most 96 atoms, 1 face) to 4.0 min (at most 96 atoms, 4 faces) on 16 vCPUs (AMD EPYC), summing to 9.6 min.", "r²SCAN relaxation in a fixed cell, 4 runs (spin-polarised, cell with vacuum): from 7.9 min (42 atoms, 25 k-points, 5 steps) to 40 min (63 atoms, 20 k-points, 7 steps) on 16 vCPUs (AMD EPYC), summing to 82 min.", "r²SCAN relaxation in a fixed cell, 2 runs (spin-polarised, cell with vacuum): 31 min (63 atoms, 20 k-points, 4 steps) and 2.0 h (84 atoms, 15 k-points, 7 steps) on 32 vCPUs (AMD EPYC).", "r²SCAN single point, 9 runs (spin-polarised): from 76 s (21 atoms, 704 k-points) to 7.6 min (84 atoms, 40 k-points, cell with vacuum) on 16 vCPUs (AMD EPYC), summing to 26 min.", "r²SCAN relaxation in a fixed cell, with its SCF unconverged, 2 runs (spin-polarised, cell with vacuum): 28 min (63 atoms, 20 k-points) and 46 min (84 atoms, 15 k-points) on 16 vCPUs (AMD EPYC).", "r²SCAN single point (42 atoms, 440 k-points, spin-polarised): 63 min on 16 vCPUs (AMD EPYC).", "Together these used 150 vCPU-hours.", "These runs were for 6 cuts of its faces together."]}}